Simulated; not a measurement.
{"formula": "Sn2SeS3", "space_group": "Cm", "property": "band gap under pressure", "method": {"name": "r²SCAN+rVV10, from cells of slightly less and more volume with the shape and atoms relaxed, at 0 K", "program": "dft", "known_error": "In our tests of r²SCAN on nine mostly stiff crystals without moments, the gap's dE/d ln V was on average 1.0 eV from the measured one and its dE/dP 7 meV per GPa, though a soft crystal's error per GPa can be many times that."}, "notes": ["Its molecules, chains or layers are only weakly bound to one another, so the modulus, and any slope per GPa, is rough.", "The slopes leave out spin–orbit coupling, which can change them.", "The remaining notes are on the crystal's structure and ground state.", "The gap in r²SCAN+rVV10 is typically 20 to 30% too narrow, by our tests."], "caution": "Some of these results are doubtful; see the notes after them.", "values": {"gap_slope_with_pressure_meV_per_GPa": -6.7, "gap_slope_with_log_volume_eV": 0.16, "least_direct_gap_slope_with_log_volume_eV": -0.68, "hydrostatic_bulk_modulus_GPa": 24.7}, "structure": {"cell": {"a": 13.688, "b": 3.704, "c": 6.407, "beta": 117.83}, "sites": [["Sn", "2a", 0, 0, 0], ["Sn", "2a", 0.5004, 0, 0.4974], ["Se", "2a", 0.1332, 0, 0.7982], ["S", "2a", 0.3799, 0, 0.711], ["S", "2a", 0.6196, 0, 0.2848], ["S", "2a", 0.8798, 0, 0.2128]], "relaxed_in": "r²SCAN+rVV10", "starting_structure": "a calculated one from the Open Quantum Materials Database"}, "ground_state": {"method": "r²SCAN+rVV10", "program": "dft", "energy_above_hull_meV_per_atom": 7, "band_gap_eV": 1.38, "band_gap_with_spin_orbit_eV": 1.36, "magnetic_order": "none"}, "notes_on_the_results": {"notes": ["With 2% less and more volume (steps of 0.02 in ln V), and the shape and atoms relaxed, the pressure changes by +0.55 and −0.44 GPa, which is a bulk modulus of 24.7 GPa. Each 1% of volume changes a by 0.66%, b by 0.09% and c by 0.09%, and the angles too.", "The r²SCAN+rVV10 gap changes by −4 meV when squeezed and by +3 meV when stretched, so dE/d ln V is 0.16 eV and dE/dP is −6.7 meV per GPa.", "The least direct gap changes by +16 meV when squeezed and by −11 meV when stretched, so its dE/d ln V is −0.68 eV and its dE/dP is 27.7 meV per GPa.", "A slope of under 1 eV in the volume is within the method's error, so even its sign is unsure.", "The remaining notes are on the crystal's structure and ground state.", "The crystal's relaxation moved far from the starting structure."]}, "run_times": {"this_property": ["r²SCAN+rVV10 relaxation in a fixed cell, 9 runs (6 atoms, 240 k-points): from 8 s (1 step) to 19 s (5 steps) on 16 vCPUs (AMD EPYC), summing to 1.8 min.", "r²SCAN+rVV10 single point with band energies, 3 runs (6 atoms): from 13 s to 16 s (both of those: 60 k-points, bands at 78 k-points) on 4 vCPUs (AMD EPYC), summing to 44 s.", "Together these used 31 vCPU-minutes."]}}